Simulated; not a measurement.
{"formula": "TbPtGe", "space_group": "Pnma", "property": "optical response and colour of a metal", "method": {"name": "r²SCAN", "program": "our DFT code", "known_error": "In our tests on 21 metals, its reflectance near 633 nm missed the measured one by 4 percentage points in the median, but by 19 to 28 in copper, TiN and AuAl₂, and in an earlier test by 38 in VN."}, "notes": ["The spectrum is that of independent particles, without local fields or spin–orbit coupling. The free electrons' damping isn't calculated, but taken as 0.1 eV. The transitions between bands are smeared by 0.1 eV, and their lifetimes, which would smooth peaks and dips, are left out.", "A reflectance is a flat surface's at normal incidence, and the colour is that of its mirror reflection in daylight. They and ε are means over polarisations. The film is free-standing and has that mean ε, and the sunlight is AM1.5G. The sphere is far smaller than the wavelength, and a value for a range is a mean over photon energy.", "The 4f electrons of Tb are held in the core, so every transition from or to them is missing.", "The lowest plasmon is taken as the first energy at which ε₁ rises through zero with an ε₂ under 2, or under 5 if that zero is sharp. The strongest peak of energy loss can lie far higher. Over 8 eV ε₁ often grazes zero, so the plasmon can be many eV wide, and another zero could have counted. Its energy hasn't been tested against measurement.", "The remaining notes are on the crystal's structure and ground state.", "A real form can lie above another if it is made at high pressure or temperature. DFT can also misrank two forms, as r²SCAN puts rutile above anatase, and hcp Co above bcc.", "Tb is calculated as trivalent, with its 4f electrons held in the core, so their moment and levels are left out. Its PAW file is pslibrary's, regenerated with an added f projector that was set by agreement with VASP.", "The ground state's values with spin–orbit coupling are our DFT code's without it, plus the changes that VASP finds in r²SCAN, since our DFT code can't add it with our PAW files that hold 4f electrons in the core."], "caution": "The crystal's structure or ground state is in some doubt; see the notes after the results.", "structure": {"cell": {"a": 7.056, "b": 4.361, "c": 7.581}, "sites": [["Tb", "4c", 0.0033, 0.25, 0.2046], ["Pt", "4c", 0.2955, 0.25, 0.9164], ["Ge", "4c", 0.1895, 0.25, 0.5885]], "relaxed_in": "r²SCAN", "starting_structure": "a measured one from the Crystallography Open Database"}, "values": {"unscreened_plasma_energy_of_free_electrons_eV": 4.06, "least_unscreened_plasma_energy_over_polarisations_eV": 3.6, "polarisation_of_plasmon_and_onset": "along b", "lowest_plasmon_eV": 15.71, "interband_onset_eV": null, "reflectance_percent": {"450 nm": 38, "550 nm": 44, "633 nm": 45, "650 nm": 45}, "permittivity_at_633_nm": {"ε1": 2.7, "ε2": 15}, "interband_ε2": {"0.5 eV": 28, "0.75 eV": 25, "1 eV": 20, "1.25 eV": 16, "1.5 eV": 18, "2 eV": 14, "3 eV": 12, "5 eV": 10}, "colour_CIELAB": {"L*": 72, "a*": 0, "b*": 6, "C*": 6}, "sunlight_absorbed_by_an_opaque_piece_percent": 50, "daylight_through_a_10_nm_film_percent": 34, "width_of_hyperbolic_range_eV": 0.0, "absorption_of_a_small_sphere_in_water_um2_per_um3": {"400 to 700 nm": 16, "700 to 1350 nm": 7.7}, "mean_interband_ε2_from_800_to_2500_nm": 21}, "ground_state": {"method": "r²SCAN", "program": "our DFT code", "energy_above_hull_meV_per_atom": 9, "magnetic_order_without_4f_moments": "none"}, "notes_on_the_results": {"notes": ["The free electrons' plasma energy is 4.06 eV (3.6 along a, 4.8 along b and 3.7 along c). The plasmon is given for light polarised along b, where the crystal conducts best. That polarisation's ε₁ first rises through zero at 1.68 eV, but with an ε₂ of 11 that is too damped to count as a plasmon. The lowest zero that is sharp, or has little loss, is the plasmon at 15.71 eV.", "For light polarised along b, the ε₂ of the transitions between bands is already over 1 at 0.3 eV, the lowest energy that is looked at, so no onset is given. A clear window, in which it stays under 1 just above the plasmon, is looked for only where the plasmon lies under 5 eV.", "At 633 nm, by axis, ε is 0.16 + 22i along a, 1.5 + 11i along b and 6.5 + 11i along c. Depending on the polarisation, it reflects 55% along a, 41% along b and 38% along c, a contrast of 17 points.", "The absorption of a small sphere of it in water has no strong, clear peak between 0.5 and 5 eV, but rises to 45 μm² per μm³ by 5 eV. The sphere's plasmon needs ε₁ near −3.5 and a small ε₂.", "From 5.32 eV to 7.37 eV, ε₁ is negative for one polarisation and positive for another, and that is the widest of several such stretches. But to count as hyperbolic it has to be larger in size than ε₂ in both, and no such range is 0.05 eV wide. Within that stretch it comes nearest at 6.24 eV, where ε is 0.62 + 6.6i along a, −1.5 + 7.5i along b and −1.0 + 7.4i along c.", "The remaining notes are on the crystal's structure and ground state.", "The crystal lies 9 meV per atom above another structure of this formula, one built by analogy with a form of SmPtGe, in space group Pmmn."]}, "run_times": {"this_property": ["Our DFT code, r²SCAN single point with independent-particle optics (12 atoms, 240 k-points, 108 empty bands): 89 min on 4 vCPUs (AMD EPYC)."]}}